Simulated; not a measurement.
{"formula": "Zr3ZnN", "space_group": "Cmcm", "property": "electron–phonon coupling and superconductivity", "method": {"name": "Harmonic phonons and their coupling to the electrons by linear response in r²SCAN, without spin–orbit coupling, and then the isotropic Eliashberg equations, with an assumed μ* of 0.13, the conventional value (arXiv:cond-mat/9604124), which we take at the phonons' root mean square energy", "program": "dft", "known_error": "In our tests on 39 superconductors it gave 0.3 to 5.5 times the measured transition temperature, and typically 1.3 times, on 20 its λ was typically 1.5 times the value inferred from experiment, and a few metals that hardly superconduct, or don't, got transitions of up to 12 K."}, "notes": ["The mesh of phonons stands for a supercell 11 Å wide. The electrons' smearing of 0.4 eV, with which the phonons were calculated, can hide a weak charge-density wave. For the sums over the Fermi surface, the phonons and their coupling were interpolated onto a much denser mesh.", "With an eighth of the points on the mesh for the Fermi surface, λ comes out within 1%, and the transition within 0.1 K. The full mesh's density of states is within 3% of the converged one. The phonons' own mesh wasn't refined. At q = (0, 0, 0.5), q = (0, 1, 0), q = (0.5, 0.5, 0) and q = (0.5, 0.5, 0.5) in the reciprocal axes of the cell that is given, where a distortion would double the primitive cell, the phonons are merely interpolated, so an instability there could be missed.", "Our own script gets the gap at 0 K, which is Δ and not 2Δ, from the isotropic transition by Mitrović's fit, the coherence length from that gap, and the penetration depth from λ and the plasma energy, as means over directions for a crystal without defects."], "structure": {"cell": {"a": 3.352, "b": 11.491, "c": 8.885}, "sites": [["Zr", "4c", 0, 0.0499, 0.25], ["Zr", "8f", 0, 0.374, 0.0489], ["Zn", "4c", 0, 0.7442, 0.25], ["N", "4a", 0, 0, 0]], "relaxed_in": "r²SCAN", "starting_structure": "a calculated one from the Materials Project"}, "values": {"electron_phonon_coupling_lambda": 0.52, "lambda_by_the_element_that_moves": {"Zr": 0.36, "Zn": 0.13, "N": 0.03}, "three_lowest_branches_share_of_lambda_percent": 32, "most_strongly_coupled_share_of_the_zone_that_gives_half_of_lambda_percent": 42, "superconducting_temperature_K": 1.5, "superconducting_temperature_at_other_mu_star_K": {"0.10": 2.5, "0.16": 0.84}, "superconducting_temperature_anisotropic_K": 1.8, "superconducting_temperature_by_mcmillans_formula_K": 1.7, "superconducting_temperature_by_allen_and_dynes_formula_K": 1.8, "superconducting_gap_meV": 0.23, "gap_spread_percent": 62, "london_penetration_depth_nm": 74, "coherence_length_nm": 190, "sommerfeld_coefficient_with_phonon_enhancement_mJ_per_K2_per_mol_of_formula_units": 12, "states_of_both_spins_at_fermi_level_per_eV_per_atom": 0.69, "plasma_energy_eV": 3.3, "root_mean_square_fermi_speed_1e6_m_per_s": 0.32, "coupling_weighted_logarithmic_mean_phonon_energy_meV": 17, "coupling_weighted_root_mean_square_phonon_energy_meV": 22, "lambda_times_mean_square_phonon_energy_meV2": 250, "phonon_energy_below_which_half_of_lambda_lies_meV": 17, "highest_phonon_energy_meV": 65}, "ground_state": {"method": "r²SCAN", "program": "dft", "energy_above_hull_meV_per_atom": 0, "magnetic_order": "none"}, "notes_on_the_results": {"notes": ["The anisotropic transition temperature is from equations that let the gap vary over the Fermi surface, and follow the density of states away from the Fermi level. At a quarter of that temperature, the middle 90% of the states at the Fermi level have gaps of 0.18 to 0.34 meV, a spread of 62% of their mean."]}, "run_times": {"this_property": ["r²SCAN single point, 2 runs (10 atoms): 9 s (81 k-points) and 29 s (576 k-points) on 4 vCPUs.", "r²SCAN relaxation (10 atoms, 288 k-points, 2 steps): 32 s on 4 vCPUs (Intel Xeon Platinum 8175M).", "r²SCAN DFPT electron–phonon coupling with its ground state, Boltzmann resistivity and Eliashberg equations (10 atoms, 270 k-points, 10-point q-mesh, 5,120-point fine k- and q-mesh): 61 min on 60 vCPUs (Intel Xeon).", "Together these used 61 vCPU-hours."]}}